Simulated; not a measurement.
{"what": "the B 1s, Si 2p and O 1s XPS lines at a defect", "defect": "B in place of Si", "passivant": "H", "place": "3.7 Å into the Si from interface 1, Si(001) under SiO₂", "stack": "SiO₂ on Si(001)", "series": ["XPS lines: H beside an impurity on one Si site of Si (at Si102) in a stack of SiO₂ on Si(001), by the impurity"], "model": "The clean cell has 258 atoms and is 12.2 × 12.2 Å in the plane. It repeats 18 Å of Si and 12 Å of amorphous SiO₂, with no vacuum. In the plane the Si has r²SCAN's lattice constant (a = 5.444 Å). The film is one small, fully bonded network of about 2.3 g/cm³, which stands in for the glass. The channel's atoms with one, two and three bonds to O number 2, 6 and 2 at interface 1, and 4, 5 and 2 at interface 2. The cell is one of 48 networks that were annealed by switching bonds under a model of springs, with six H atoms on chosen sorts of site. The learned potential PET-MAD relaxed the lowest, and r²SCAN chose among eight for a low energy, a clean gap, a small field in the channel and a usual density. The cell was aged until 47 anneals and pushes with PET-MAD proposed nothing that r²SCAN put 0.01 eV lower. r²SCAN then relaxed its atoms and its period. A real interface has many local structures, and this is only one.", "method": "XPS binding energies by ΔSCF in VASP 6.6.1, with plane waves to 420 eV and PAW potentials, in the screened hybrid HSE06, the meta-GGA r²SCAN and the GGA PBEsol, each self-consistent. A binding energy is the total energy with one core electron taken from one atom, less the ground state's, with the atoms held. The valence electrons relax about the hole. The hole is spherical and has no spin, and the other core electrons are frozen, so there are no multiplets, spin–orbit splittings, satellites or widths. The structures were relaxed beforehand in our DFT code's HSE06. The runs have the one k-point (¼, ¼, ¼). The electron leaves the cell, and the hole's periodic images are removed by this study's own solution of Komsa and Pasquarello's model, with the layers' calculated optical permittivities. That leaves a lone hole at its nearest interface, with the thick layer on each side going on for ever, and with any layer of under 8.5 Å between them as it is. No layer has free carriers. The defect has the lowest form that a search found near its site, from starts that were built by rule or proposed by learned potentials. It's named as it was built, and its bonds show what it became. Only a few of the added and near atoms have a hole. Most near ones were picked for a bond to an added atom or for the largest change of their potential in our DFT code, so they aren't typical. Each charge has the spin that a search for lower electronic states found in our DFT code, and keeps it with the hole. Of the charges that stayed at the defect, those given are up to three that HSE06 has lowest as the Fermi level crosses the gap of Si, with the one at its top, and the neutral one of a bare O vacancy. None under −4 was tried, and those over +4 only for some impurities and added protons. The defect's own images are removed by that model too, with static permittivities, and its cell is lined up with the clean stack at the far atoms. The PAW files are B_GW, H, O and Si_GW. VASP's warning from BRMIX comes once, as a charged cell's run starts from neutral atoms' densities, and is harmless there. Where mixing didn't settle, a run went on by direct minimisation, and any error from FEXCP is that first try's.", "known_errors": "Against measurements, this study's HSE06 values (r²SCAN's at metals) were off on average by 0.32 eV (28.4%) in 55 shifts of atoms at interfaces or defects (with the right sign in 50 of the 51 of 0.3 eV or more), 0.33 eV (12.1%) in 16 shifts between layers (with the right sign in 16 of the 16 of 0.3 eV or more) and 0.42 eV (42% of a typical shift of 1 eV) in 38 lines counted from another element's or from a metal's Fermi level. Our marks are 25% with nine right signs in ten for each of the first two groups, and 0.5 eV for the third. By those, the first misses. Without GeO₂'s values, whose miss led us to change Ge's PAW file, the first group was 0.29 eV (26.6%) off, and the first misses. 49 more measured values have no calculated one. A measured peak's assignment to a bonding is itself often inferred, and some were measured on another shell, as Ga's and Ge's 3d. Of the shifts in the first two groups, Si's 36 were 0.20 eV (10.8%) off; O's 12 were 0.50 eV (32.1%) off. As a test of the frozen core, HSE06's shifts between gas molecules were set against all-electron ΔSCF in PySCF: B 1s was, in one shift, 0.33 eV (7%) too large; Si 2p was, on average over 5 shifts, 0.26 eV (12%) too large; O 1s was, on average over 15 shifts, 0.02 eV (1%) off. In r²SCAN, a cell of twice the area moved six shifts in three clean stacks by up to 0.04 eV (4% of a shift of 1 eV), and a 4 × 4 mesh of k-points by up to 0.01. A shift between two layers includes this model's interface dipole. Its error can only be judged from the band offsets, which have the functional's own error too. In our DFT code's HSE06 its barrier for holes from Si into amorphous SiO₂, as a mean over its interfaces, is 0.74 eV (17%) under the median of 4 laboratories' measurements. Over this study's defects the size checks average 0.02, 0.03 and 0.07 eV at charges 0, ±1 and ±2 (about 9, 3 and 6% of the initial-state changes), though far-reaching forms have none. At ±3 and ±4, where few have one, the correction for the defect's images averages 0.4 eV (25%). No higher charge has one, so those are the least sure. ", "notes": ["No value is given where the hole pulls an empty level under the filled ones, and draws electrons into it, which sudden photoemission need not do. That is so in r²SCAN and PBEsol for B259 in charge 0 and Si114 in charge 0."], "conventions": "A shift is positive where the binding energy is higher, and counts from a layer's mean line in the clean stack: Si 2p from that of the Si and O 1s from that of the amorphous SiO₂. A mean line is that of the layer's regular inner atoms, with their mean initial state and the mean screening of up to three of them. A shift's initial-state part is that of the core's Kohn–Sham level in the ground state, and its final-state part is the rest, which comes from how the hole is screened. Each binding energy is calculated as a difference from the same line in a gas, and put on an absolute scale by the measured B 1s at 202.85 eV in BF₃ (as given in Beach, Lawrence Berkeley Laboratory report LBL-19459, 1985), Si 2p at 107.3 eV in SiH₄ (as given in Ozaki, arXiv:1607.05544, 2016) and O 1s at 539.9 eV in H₂O (as given in Huang, J. Chem. Theory Comput., 20, 7990, 2024). A shift uses no measured value. The valence edge of Si is its bulk's, at the layer's middle in the clean stack, in each functional's own bands, and a crystal's includes spin–orbit coupling. Its distance from this cell's last filled level is our DFT code's, with r²SCAN's for PBEsol. A measurement from the Fermi level is higher by that level's height over the edge. An IAO charge is an atom's charge in our DFT code's intrinsic atomic orbitals, in HSE06, without the hole. Atoms keep their numbers in the clean stack. A depth counts from the plane that divides two layers, which an interface's own atoms can lie on either side of. Both interfaces are Si(001) under SiO₂. Added atoms follow the last. A change is an atom's binding energy with the defect, less its own in the clean stack. Places in Å count from the defect's centre, with z across the layers.", "mean_lines_of_the_clean_stack": [{"line": "Si 2p", "layer": "Si", "inner_atoms": 90, "of_which_a_hole_counts_in_the_mean": 1, "shift_eV": "the zero", "Si 2p binding energy from the valence edge of Si, eV": {"HSE06": 99.15, "r²SCAN": 99.29, "PBEsol": 99.62}, "standard_deviation_of_their_initial_state_shifts_in_PBEsol_eV": 0.07, "slope_of_the_layer's_initial_state_shifts_along_z_in_PBEsol_eV_per_nm": 0.03, "part of the line that is screening by the other layers, in the continuum model, eV": 0.02}, {"line": "Si 2p", "layer": "amorphous SiO₂", "inner_atoms": 23, "of_which_a_hole_counts_in_the_mean": 3, "shift_eV": {"HSE06": 4.09, "r²SCAN": 4.21, "PBEsol": 3.82}, "Si 2p binding energy from the valence edge of Si, eV": {"HSE06": 103.24, "r²SCAN": 103.5, "PBEsol": 103.43}, "standard_deviation_of_their_initial_state_shifts_in_PBEsol_eV": 0.13, "slope_of_the_layer's_initial_state_shifts_along_z_in_PBEsol_eV_per_nm": 0.11, "part of the line that is screening by the other layers, in the continuum model, eV": -0.22}, {"line": "O 1s", "layer": "amorphous SiO₂", "inner_atoms": 42, "of_which_a_hole_counts_in_the_mean": 3, "shift_eV": "the zero", "O 1s binding energy from the valence edge of Si, eV": {"HSE06": 532.3, "r²SCAN": 532.63, "PBEsol": 532.79}, "standard_deviation_of_their_initial_state_shifts_in_PBEsol_eV": 0.1, "slope_of_the_layer's_initial_state_shifts_along_z_in_PBEsol_eV_per_nm": 0.11, "part of the line that is screening by the other layers, in the continuum model, eV": -0.22}], "the_same_atoms_in_the_clean_stack": [{"atom": "Si114", "place": "2.3 Å into the Si from interface 1", "bonds_angstrom": {"Si121": 2.324, "Si104": 2.358, "Si102": 2.38, "Si125": 2.388}, "iao_charge": -0.07, "Si 2p shift, eV": {"HSE06": 0.06, "r²SCAN": 0.05, "PBEsol": 0.04}, "parts_of_PBEsol's_shift_eV": {"initial_state": -0.05, "final_state": 0.09}}, {"atom": "O189", "place": "0.3 Å into the Si from interface 1", "bonds_angstrom": {"Si158": 1.612, "Si121": 1.626}, "bond_angles_degrees": [137], "iao_charge": -0.93, "O 1s shift, eV": {"HSE06": -0.99, "r²SCAN": -1.0, "PBEsol": -0.99}, "parts_of_PBEsol's_shift_eV": {"initial_state": -0.05, "final_state": -0.94}}], "with_the_defect": [{"charge": "0", "net_spin_moment_mu_B": 0, "Fermi levels at which our DFT code's HSE06 has it lowest of the charges that stayed at the defect, in eV over the valence edge of Si where that layer comes nearest, in a gap of 1.13 eV": [0.0, 1.13], "place": "3.5 Å into the Si from interface 1", "new_bonds_angstrom": {"Si91–B259": 2.06, "Si94–B259": 2.07, "Si111–B259": 2.06, "Si114–H260": 1.62, "B259–H260": 1.39}, "atoms_with_a_hole": [{"atom": "B259", "which": "added", "place": "3.9 Å into the Si from interface 1", "bonds_angstrom": {"H260": 1.394, "Si91": 2.058, "Si111": 2.064, "Si94": 2.07}, "iao_charge": -0.58, "B 1s binding energy from the valence edge of Si, eV": {"HSE06": 188.38}}, {"atom": "Si114", "which": "bonded to the added H", "place": "2.2 Å into the Si from interface 1", "bonds_angstrom": {"H260": 1.615, "Si121": 2.331, "Si104": 2.335, "Si125": 2.38}, "iao_charge": 0.17, "Si 2p shift, eV": {"HSE06": 0.74}, "change_eV": {"HSE06": 0.68}}, {"atom": "O189", "which": "3.6 Å from the defect's centre", "place": "0.3 Å into the Si from interface 1", "bonds_angstrom": {"Si158": 1.615, "Si121": 1.621}, "bond_angles_degrees": [136], "iao_charge": -0.92, "O 1s shift, eV": {"HSE06": -0.88, "r²SCAN": -0.91, "PBEsol": -0.9}, "parts_of_PBEsol's_shift_eV": {"initial_state": 0.03, "final_state": -0.93}, "change_eV": {"HSE06": 0.1, "r²SCAN": 0.09, "PBEsol": 0.08}, "parts_of_PBEsol's_change_eV": {"initial_state": 0.07, "final_state": 0.01}}], "near_atoms_angstrom": {"H260": [0.19, -0.54, 0.4], "B259": [-0.19, 0.54, -0.4], "Si114": [0.77, -1.74, 1.31], "Si94": [1.53, 0.92, -1.49], "Si91": [-1.73, -0.21, -1.54], "Si111": [-0.72, 2.01, 0.95], "Si121": [-1.18, -2.17, 2.52], "O189": [-1.35, -0.72, 3.21], "Si104": [1.25, -3.48, -0.17], "Si109": [-3.59, -0.87, -0.27], "Si125": [2.56, -0.87, 2.61], "Si85": [2.3, -0.88, -2.86], "Si81": [-1.25, -2.07, -2.91], "Si122": [0.99, 2.86, 2.3], "Si105": [3.47, 1.55, -0.29], "Si130": [-2.67, 2.0, 2.34], "Si101": [-1.33, 3.91, -0.35], "Si90": [-2.52, 1.52, -2.96], "Si82": [1.1, 2.72, -2.97]}, "PBEsol's initial-state changes of the near atoms' lines, with no hole, eV": {"Si114 2p": 0.63, "Si94 2p": -0.06, "Si91 2p": -0.1, "Si111 2p": -0.1, "Si121 2p": 0.11, "O189 1s": 0.07, "Si104 2p": 0.08, "Si109 2p": -0.04, "Si125 2p": 0.14, "Si85 2p": -0.02, "Si81 2p": -0.03, "Si122 2p": -0.06, "Si105 2p": -0.01, "Si130 2p": -0.07, "Si101 2p": -0.04, "Si90 2p": -0.06, "Si82 2p": -0.05}}], "median minutes for one hole on 32 CPUs, with each functional starting from the last one's orbitals": {"PBEsol": 4.5, "r²SCAN": 5.2, "HSE06": 20.6}, "run_times": ["single points of the ground state in VASP, in PBEsol, then r²SCAN, then HSE06, 2 runs (258 to 259 atoms): 1,682 to 2,171 s each on 32 vCPUs (Intel Xeon).", "single points with a core hole in VASP, in PBEsol, then r²SCAN, then HSE06, 12 runs (258 to 259 atoms): 1,434 to 2,900 s each on 32 vCPUs (AMD EPYC, Intel Xeon)."]}